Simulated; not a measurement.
{"formula": "Tl2NbOCl5", "space_group": "I4mm", "property": "orbital make-up of the electronic states", "method": {"name": "r²SCAN+rVV10, with Löwdin's projections of the states", "program": "our DFT code", "known_error": "In our tests on 61 crystals, our DFT code and VASP agreed within 0.05 eV on a centre and 1 point on a share nine times in ten, but another choice of orbitals often changes a share by 10 to 60% of itself, and typically moves a centre by 0.1 eV, or by 0.3 for an early metal's d and 0.7 for a metal's p."}, "notes": ["Our DFT code projects the states on free atoms' orbitals, made orthogonal by Löwdin's method, and our own script averages over energy, so counts and shares are approximate.", "A shell's centre is the mean energy of the middle 80% of its filled states, over all its element's atoms, and its marks are the means around their 10% and 90% points. Its count includes its share of the bonds, so a formally empty shell has one too.", "What a shell has below the lowest energy that is counted, as in the 2s bands of N, O and F, is left out, so its count can be short.", "Energies are from the valence-band top, and states are counted down to −12 eV, or −17 for Tl 6s. A shell may have gaps between its marks, so its centre is a mean and needn't be a level. Weight in a distant band can pull a mark far out, and the centre too.", "The shares of the highest filled and the lowest empty state are means over any states that are degenerate with them. Those within 0.3 eV can differ, since a flatter band nearby can outweigh that state.", "The rest of the states lies in shells that aren't named, such as most elements' outer s, or in no orbital, as between the atoms. Most metals' empty p shells aren't projected on, so their neighbours' counts and shares take in part of that weight.", "These states are calculated without spin–orbit coupling, which would split Tl 6p.", "The remaining notes are on the crystal's structure and ground state.", "The gap of a halide in r²SCAN+rVV10 is typically 25 to 35% too narrow, by our tests."], "structure": {"cell": {"a": 6.793, "c": 9.865}, "sites": [["Tl", "4b", 0, 0.5, 0], ["Nb", "2a", 0, 0, 0.2311], ["O", "2a", 0, 0, 0.0565], ["Cl", "2a", 0, 0, 0.498], ["Cl", "8c", 0.2494, 0.2494, 0.2578]], "relaxed_in": "r²SCAN+rVV10", "starting_structure": "a calculated one from the Alexandria database"}, "values": {"filled_shells": {"Tl 6s": {"electrons_per_atom": 2.0, "centre_eV": -2.8, "lower_mark_eV": -4.4, "upper_mark_eV": -0.5}, "Tl 6p": {"electrons_per_atom": 0.5, "centre_eV": -2.3, "lower_mark_eV": -3.8, "upper_mark_eV": -0.7}, "Nb 4d": {"electrons_per_atom": 2.9, "centre_eV": -3.35, "lower_mark_eV": -4.2, "upper_mark_eV": -2.2}, "O 2p": {"electrons_per_atom": 4.5, "centre_eV": -2.56, "lower_mark_eV": -3.8, "upper_mark_eV": -1.0}, "Cl 3p": {"electrons_per_atom": 5.4, "centre_eV": -1.77, "lower_mark_eV": -3.7, "upper_mark_eV": -0.3}}, "shares_within_0.3_eV_of_the_valence_band_top_percent": {"Cl 3p": 88, "Tl 6s": 7, "O 2p": 2, "Tl 6p": 1, "the rest": 1}, "shares_within_0.3_eV_of_the_conduction_band_bottom_percent": {"Nb 4d": 74, "Cl 3p": 18, "Tl 6p": 5, "the rest": 2}, "shares_of_the_highest_filled_state_percent": {"Cl 3p": 96, "Tl 6s": 2, "O 2p": 1, "the rest": 1}, "shares_of_the_lowest_empty_state_percent": {"Nb 4d": 79, "Cl 3p": 11, "Tl 6p": 8, "the rest": 2}}, "ground_state": {"method": "r²SCAN+rVV10", "program": "our DFT code", "energy_above_hull_meV_per_atom": 29, "magnetic_order": "none"}, "run_times": {"this_property": ["Our DFT code, r²SCAN+rVV10 single point with density of states (9 atoms, 5×5×5 k-mesh, 11×11×11 k-mesh for the density of states): 32 s on 16 vCPUs (Intel Xeon)."]}}